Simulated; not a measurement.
{"molecule": "Ti(NEtMe)4", "what": "The cross section and rate for the ionisation of tetrakis(ethylmethylamido)titanium by electrons, with its polarisability, in the gas", "formula": "C12H32N4Ti", "ligands": {"NEtMe": "ethylmethylamido"}, "about": "Each species is calculated as one molecule in vacuum, in its lowest form found. Molecules are chosen to fill series, and some have never been made.", "series": ["The ions of M(NEtMe)4, in the gas", "The ions of TiX4, in the gas", "The ions of TiCl₄₋ₙ(NEtMe)ₙ, in the gas", "The ions of Ti(NEtMe)ₙ, in the gas"], "method": {"structure": "The lowest form found of the neutral, a singlet, from starts that the learned potential OrbMol-v2 proposed. It was relaxed in ωB97X-D3(BJ), in PySCF.", "cross_section": "The binary-encounter-Bethe (BEB) model of Kim and Rudd (Phys. Rev. A 50, 3954), a formula with no fitted constant, on the binding and kinetic energies of Hartree–Fock orbitals from PySCF 2.15.1. Those are in def2-TZVP. The level with the largest share (98%) of the orbital that ωB97X-D3(BJ)'s ion lacks is moved to ωB97M-V's vertical ionisation energy, as is any that lies above that, and the others keep Hartree–Fock's energies, which are often too deep. The rates depend strongly on those levels, so they're rougher than the peak. It's the total over all the ions that a collision gives, but leaves out excitation followed by autoionisation. Orbitals of like energies are listed together. Atoms beyond Ne have that basis uncontracted, and SBKJC core potentials, after Huo and Kim (Chem. Phys. Lett. 319, 576). Ionisation from those cores is left out.", "on_G₀W₀'s_levels": "The same sum, on ωB97X-D3(BJ)'s orbitals in that basis, with their binding energies from PySCF's G₀W₀ (density-fitted, by analytic continuation), and with no level moved. Each estimates a band of the photoelectron spectrum, without spin–orbit coupling, though beyond about 20 eV a real band often breaks up into satellites. Levels that DFT puts deeper than 40 eV only keep DFT's energies, and are marked so. A level's make-up is Löwdin's, in the free atoms' orbitals.", "dipole_and_polarisability": "ωB97M-V without its VV10 term, in PySCF, with all electrons in x2c-TZVPPall and diffuse functions. The polarisability is the electronic part alone, from the dipole in small static fields."}, "checks_against_measurements": ["On 1 measured peak cross section of a transition metal's compound, BEB on Hartree–Fock's levels is off by 0.30 Å² (2.0%), but that is too few to judge. BEB on G₀W₀'s levels is off by 9.7%.", "The rates, and the cross sections away from the peak, aren't checked.", "On 23 measured first photoelectron bands of transition metals' compounds (mostly closed shells), G₀W₀ is off by a mean of 0.25 eV (2.6%) and at most 0.7 eV, which passes the limit of 5% that was set beforehand. Their deeper levels aren't checked.", "On 16 measured polarisabilities (of hydrides, halides, three metallocenes and OsO4), ωB97M-V is off by a mean of 0.31 Å³ (3.6%), which passes the limit of 6% that was set beforehand, as do its trends. It had no case like this one, so this counts as unchecked."], "vertical_ionisation_energy_eV": {"ωB97M-V": 7.33, "PBE0-D3(BJ)": 6.94, "r²SCAN-D4": 6.66, "B2GP-PLYP-D3(BJ)": 7.21}, "Hartree–Fock_orbitals_[binding_eV,kinetic_eV,electrons]": [[8.8, 43.1, 4, "moved to the ionisation energy"], [9.3, 43.8, 2], [9.6, 41.9, 2], [11.9, 39.1, 2], [12.1, 43.9, 6], [13.1, 33.6, 8], [13.7, 31.2, 8], [14.6, 28.8, 8], [14.8, 32.4, 8], [15.8, 29.9, 8], [16.8, 29.3, 8], [17.2, 27.2, 6], [17.7, 26.0, 2], [21.3, 37.9, 8], [24.2, 37.4, 8], [27.0, 37.2, 8], [31.8, 46.4, 8], [51.3, 66.0, 6], [81.7, 37.6, 2], [305.6, 436.0, 24], [422.1, 601.9, 8]], "BEB_cross_section_Å²": {"8 eV": 0.299, "10 eV": 1.35, "12 eV": 2.69, "15 eV": 6.16, "20 eV": 15.6, "30 eV": 30.0, "50 eV": 42.4, "70 eV": 45.2, "100 eV": 44.3, "200 eV": 35.3, "500 eV": 20.8, "1000 eV": 12.6}, "its_peak": {"eV": 76, "Å²": 45.3}, "BEB_rate_coefficient_for_Maxwellian_electrons_m³_per_s": {"kT = 2 eV": {"value": 1.7e-15, "with_the_methods'_highest_and_lowest_ionisation_energies": [1.7e-15, 2.4e-15]}, "kT = 3 eV": {"value": 1.1e-14, "with_the_methods'_highest_and_lowest_ionisation_energies": [1.1e-14, 1.3e-14]}, "kT = 5 eV": {"value": 6e-14, "with_the_methods'_highest_and_lowest_ionisation_energies": [6e-14, 6.7e-14]}, "kT = 10 eV": {"value": 3.1e-13, "with_the_methods'_highest_and_lowest_ionisation_energies": [3.1e-13, 3.2e-13]}}, "on_G₀W₀'s_levels": {"G₀W₀_levels_[binding_eV,kinetic_eV,electrons,make-up]": [[7.6, 44.9, 4, "72% N 2p"], [8.1, 47.6, 2, "58% N 2p"], [8.3, 45.0, 2, "60% N 2p"], [10.6, 41.2, 2, "39% N 2p, 26% C 2p"], [10.6, 48.5, 6, "36% N 2p, 24% C 2p"], [12.1, 33.9, 8, "49% C 2p, 38% H 1s"], [12.8, 31.9, 8, "59% C 2p, 32% H 1s"], [13.6, 29.7, 8, "61% C 2p, 34% H 1s"], [13.6, 32.9, 8, "55% C 2p, 26% H 1s"], [14.5, 30.5, 8, "56% C 2p, 23% H 1s"], [15.3, 30.3, 8, "54% C 2p, 21% H 1s"], [15.7, 27.2, 6, "56% C 2p, 24% H 1s"], [16.1, 25.8, 2, "53% C 2p, 23% H 1s"], [18.8, 38.9, 8, "32% H 1s, 28% C 2p"], [21.3, 38.5, 8, "37% C 2s, 31% H 1s"], [23.5, 38.3, 8, "53% C 2s, 27% H 1s"], [26.7, 46.9, 8, "39% N 2s, 30% C 2s"], [43.6, 64.8, 6, "97% Ti 3p", "DFT's"], [68.8, 36.9, 2, "95% Ti 3s", "DFT's"], [279.7, 435.5, 24, "99% C 1s", "DFT's"], [391.1, 601.4, 8, "100% N 1s", "DFT's"]], "BEB_cross_section_Å²": {"8 eV": 0.151, "10 eV": 1.57, "12 eV": 3.47, "15 eV": 8.7, "20 eV": 20.2, "30 eV": 36.6, "50 eV": 49.6, "70 eV": 52.2, "100 eV": 50.6, "200 eV": 39.9, "500 eV": 23.3, "1000 eV": 14.1}, "its_peak": {"eV": 72, "Å²": 52.2}, "BEB_rate_coefficient_for_Maxwellian_electrons_m³_per_s": {"kT = 2 eV": 2.1e-15, "kT = 3 eV": 1.4e-14, "kT = 5 eV": 7.7e-14, "kT = 10 eV": 3.8e-13}, "agreement": "Its first level, at 7.56 eV, is 3% above ωB97M-V's vertical ionisation energy. Its peak is 15% above that on Hartree–Fock's levels, and its rate at kT = 3 eV is 28% above theirs."}, "in_ωB97M-V": {"dipole_moment_D": 0.11, "mean_polarisability_Å³": 34.2}, "atoms_in_ωB97X-D3(BJ)_Å": "Ti 0.000 0.000 0.000; C 3.817 1.084 -0.039; C 2.538 1.406 -0.816; N 1.334 1.348 -0.005; C 1.156 2.469 0.897; H 3.758 0.073 0.394; H 3.982 1.795 0.786; H 4.700 1.128 -0.698; H 2.428 0.691 -1.647; H 2.629 2.410 -1.278; H 1.948 2.529 1.668; H 1.148 3.434 0.352; H 0.193 2.379 1.427; C 0.107 -3.550 1.645; C -0.654 -2.222 1.650; N 0.190 -1.039 1.575; C 1.034 -0.812 2.728; H 0.727 -3.634 0.740; H -0.595 -4.400 1.664; H 0.766 -3.644 2.521; H -1.295 -2.168 2.555; H -1.346 -2.209 0.789; H 0.442 -0.793 3.664; H 1.815 -1.586 2.846; H 1.546 0.157 2.630; C -4.016 -0.175 0.204; C -2.847 0.549 0.874; N -1.723 0.795 -0.012; C -1.939 1.845 -0.990; H -4.426 0.404 -0.638; H -4.836 -0.346 0.921; H -3.689 -1.152 -0.186; H -3.204 1.511 1.297; H -2.488 -0.049 1.726; H -1.013 2.025 -1.561; H -2.221 2.801 -0.505; H -2.730 1.594 -1.721; C -1.565 -2.474 -2.625; C -0.695 -1.216 -2.668; N 0.211 -1.093 -1.540; C 1.373 -1.958 -1.602; H -0.954 -3.391 -2.607; H -2.226 -2.529 -3.505; H -2.195 -2.469 -1.721; H -0.117 -1.197 -3.614; H -1.351 -0.331 -2.688; H 2.002 -1.731 -2.486; H 1.110 -3.032 -1.647; H 2.000 -1.817 -0.705", "run_times": ["ωB97X-D3(BJ) relaxations of a neutral species, with its vibrations, and its single points in four functionals and with spin–orbit coupling, and its ions at that structure, its Hartree–Fock orbitals and its dipole in small fields, in PySCF (49 atoms): 5,157 s on 32 vCPUs (AMD EPYC).", "ωB97X-D3(BJ) single points of a neutral and its cation, with the neutral's Hartree–Fock orbitals and G0W0 levels, in PySCF (49 atoms): 3,139 s on 32 vCPUs (AMD EPYC)."]}